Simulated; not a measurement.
{"formula": "LiInSe2", "space_group": "Pna2_1", "property": "piezoelectric response", "method": {"name": "r²SCAN+rVV10, from the Berry phases and stresses of strained cells, the Born charges and the vibrations at Γ, at 0 K, with the response to a field in r²SCAN", "program": "dft", "known_error": "In our tests of r²SCAN on three crystals like wurtzite, d₃₃ was 2 to 20% from the measured one, and a soft crystal's coefficients, or those whose electrons' and atoms' parts largely cancel, can be much further off."}, "notes": ["The coefficients are the independent ones of one domain, in Voigt's notation, with x along a and y in the plane of a and b. e is for a held strain, and d for a free crystal. Both change sign in the inverted crystal.", "The remaining notes are on the crystal's structure and ground state.", "The gap in r²SCAN+rVV10 is typically 20 to 30% too narrow, by our tests."], "values": {"largest_longitudinal_e_C_per_m2": 0.26, "largest_longitudinal_d_pC_per_N": 6.4, "largest_shear_d_pC_per_N": 11.9, "size_of_hydrostatic_d_pC_per_N": 0.7, "largest_longitudinal_g_mV_m_per_N": 82.7, "largest_thickness_coupling_k2_percent": 1.4, "largest_shear_thickness_coupling_k2_percent": 2.6, "largest_clamped_film_e31f_C_per_m2": 0.25, "largest_harvesting_figure_GPa": 0.84, "e_C_per_m2": {"e15": -0.14, "e24": -0.11, "e31": -0.13, "e32": -0.16, "e33": 0.26}, "d_pC_per_N": {"d15": -11.9, "d24": -8.4, "d31": -2.6, "d32": -4.5, "d33": 6.4}, "elastic_constants_GPa": {"C11": 58.0, "C12": 28.4, "C13": 22.6, "C22": 50.5, "C23": 21.8, "C33": 64.9, "C44": 13.3, "C55": 11.9, "C66": 14.5}}, "structure": {"cell": {"a": 7.22, "b": 8.419, "c": 6.824}, "sites": [["Li", "4a", 0.0872, 0.1233, 0], ["In", "4a", 0.0802, 0.6257, 0.0019], ["Se", "4a", 0.0811, 0.6307, 0.3823], ["Se", "4a", 0.0824, 0.121, 0.3722]], "relaxed_in": "r²SCAN+rVV10", "starting_structure": "a calculated one from the Materials Project"}, "ground_state": {"method": "r²SCAN+rVV10", "program": "dft", "energy_above_hull_meV_per_atom": 0, "magnetic_order": "none"}, "notes_on_the_results": {"notes": ["The longitudinal e is largest in size along c, at +0.26 C/m². Of that, −0.51 comes from the electrons with the atoms held, and +0.77 from the atoms' shifts, to which the vibration at 198 cm⁻¹ (52% In and 47% Se, by kinetic energy) gives +0.40.", "A plate's most nearly longitudinal thickness vibration has a coupling k² of up to 1.4%, with the plate's normal along c. Along it, the static permittivity with the cell held is 8.4, and the stiffness against stretching is 65 GPa. A shear thickness vibration's k² is up to 2.6%, with the normal along (x, y, z) = (0.00, 0.55, 0.84). Its motion is along (x, y, z) = (0.00, 0.90, −0.44), with an e of 0.18 C/m² in size and a stiffness at zero field of 16.6 GPa. The static permittivity along that normal is 8.2.", "In a film that its substrate holds in the plane, the transverse coefficient e₃₁,f, which is the charge on its faces for a stretch in the plane, is up to 0.25 C/m² in size, with the film's normal along c. With that normal, e₃₁,f is −0.25 C/m² for a stretch along (x, y, z) = (0.00, 1.00, 0.00), against −0.22 for one across that. Of the −0.25, +0.46 comes from the electrons with the atoms held, and −0.71 from the atoms' shifts. The harvesting figure e₃₁,f²/ε is up to 0.84 GPa, with the normal along (x, y, z) = (0.90, 0.00, 0.44), where the film's relative permittivity is 8.4.", "In size, the largest longitudinal d is 6.4 pC/N, along c. The largest voltage coefficient g of a plate with electrodes on its faces, which is d over the free crystal's permittivity, both along its normal, is 82.7 mV m/N, along c. The largest shear coefficient of any cut is 11.9 pC/N in size, with the field along a, and the shear in a plane that contains the field. The hydrostatic coefficient, which is the polarisation that an equal pressure on all sides gives, is 0.7 pC/N in size. For a field along the polar axis, in whichever sense gives the larger result, the least of the three principal strain coefficients is −4.5 pC/N."]}, "run_times": {"this_property": ["r²SCAN+rVV10 finite-difference Γ-point phonons with their ground state (16 atoms, 36 k-points): 8.9 min on 4 vCPUs (Intel Xeon 6975P-C).", "r²SCAN DFPT permittivity and Born charges with their ground state (16 atoms, 36 k-points, further k-points of its own for the field's response): 3.3 min on 4 vCPUs (Intel Xeon 6975P-C).", "r²SCAN+rVV10 single point with Berry-phase polarisation, 7 runs (16 atoms, 48 k-points): 15 to 25 s each on 4 vCPUs (AMD EPYC), summing to 2.3 min.", "Together these used 58 vCPU-minutes."]}}